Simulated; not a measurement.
{"formula": "HfIrAl", "space_group": "Cmcm", "property": "relaxed structure and formation energy", "method": {"name": "r²SCAN", "program": "dft", "known_error": "On alloys and other crystals with few anions or none in our tests, it missed measured formation enthalpies by 0.05 eV per atom and volumes by 1.5% on average. Its competing phases and elements may have used any of our builds. Put on one zero, their energies agreed within 0.13 meV per atom in nine of ten, but about one magnetic run in fifty ended in another state."}, "notes": ["A learned potential took the relaxation's first steps, and DFT finished it. No distortion of lower symmetry was looked for, except any that an order of spins or orbitals brings, so the crystal may be unstable against one.", "The values with spin–orbit coupling rest on a further run, with no atom moved. All the others leave it out.", "The hull is built from a list of measured and predicted phases of these elements, in the same method. Most of those were relaxed by a learned potential and then loosely by DFT, which in a few left the potential's cell as it was.", "In our tests the cohesive energies of 22 transition metals missed by 0.4 eV per atom on average, and a compound carries its elements' errors in proportion.", "The states at the Fermi level are averaged over about 0.1 eV.", "The formation energy is relative to hcp Hf, fcc Ir and fcc Al."], "structure": {"cell": {"a": 4.173, "b": 9.372, "c": 5.214}, "sites": [["Hf", "4c", 0, 0.2899, 0.25], ["Ir", "4c", 0, 0.5957, 0.25], ["Al", "4a", 0, 0, 0]], "relaxed_in": "r²SCAN", "before_relaxation": {"source": "a calculated one from the Alexandria database", "space_group": "Cmcm", "cell": {"a": 4.192, "b": 9.388, "c": 5.25}, "sites": [["Hf", "4c", 0, 0.2903, 0.25], ["Ir", "4c", 0, 0.5968, 0.25], ["Al", "4a", 0, 0, 0]]}}, "values": {"formation_energy_eV_per_atom": -1.001, "energy_above_hull_meV_per_atom": 15, "cohesive_energy_eV_per_atom": 6.69, "band_gap_eV": 0.0, "states_at_fermi_level_per_eV_per_atom": 0.42, "unenhanced_sommerfeld_coefficient_mJ_per_K2_per_mol_of_atoms": 0.99, "density_g_per_cm3": 12.95, "volume_Å3_per_atom": 16.99, "magnetic_order": "none", "formation_energy_with_spin_orbit_eV_per_atom": -1.005, "band_gap_with_spin_orbit_eV": 0.0, "states_at_fermi_level_with_spin_orbit_per_eV_per_atom": 0.4, "dimensions_of_bonding": 3, "is_polar": false, "nearest_neighbours_Å": {"Al–Al": 2.61, "Ir–Al": 2.62, "Hf–Ir": 2.77}, "neighbours": {"Hf": "5 Ir (2 at 2.77, 2 at 2.82 and 1 at 2.87 Å), 6 Al (2 at 3.01 and 4 at 3.15 Å) and 4 Hf at 3.42 Å", "Ir": "4 Al at 2.62 Å and 5 Hf (2 at 2.77, 2 at 2.82 and 1 at 2.87 Å)", "Al": "2 Al at 2.61 Å, 4 Ir at 2.62 Å and 6 Hf (2 at 3.01 and 4 at 3.15 Å)"}, "shortest_distances_of_other_pairs_Å": {"Ir–Ir": 3.16}, "lowest_mixture_of_other_formulas": [{"formula": "Hf3Ir4Al8", "space_group": "Fm-3m", "share_of_atoms": 0.455, "formation_energy_eV_per_atom": -0.942, "structure_is_from": "Alexandria"}, {"formula": "HfIr", "space_group": "Cmcm", "share_of_atoms": 0.364, "formation_energy_eV_per_atom": -1.053, "structure_is_by_analogy": true}, {"formula": "Hf2IrAl3", "space_group": "P6_3/mmc", "share_of_atoms": 0.182, "formation_energy_eV_per_atom": -0.787, "structure_is_from": "Alexandria"}], "energy_above_that_mixture_meV_per_atom": -47}, "notes_on_the_results": {"notes": ["The crystal lies 15 meV per atom above another structure of this formula, one from OQMD in space group Pnma. That structure has a formation energy of −1.016 eV per atom and 17.0 Å³ per atom, and is listed with 12 atoms in its primitive cell. On its own mesh of k-points, that structure's gap is zero in r²SCAN.", "No lower state came from starting with parallel or opposed spins."]}, "run_times": {"relaxation_and_ground_state": ["The learned potential PET-MAD, first guess at the structure, which DFT may not use (6 atoms): 13 s on 4 vCPUs (AMD EPYC).", "r²SCAN single point, 10 runs: from 7 s (6 atoms, 420 k-points, light settings) to 24 s (12 atoms, 160 k-points, spin-polarised, light settings) on 4 vCPUs (AMD EPYC), summing to 2.3 min.", "r²SCAN single point, 2 runs (12 atoms, 210 k-points, spin-polarised, light settings): 9 to 14 s each on 16 vCPUs (AMD EPYC).", "r²SCAN relaxation (6 atoms, 384 k-points, 7 steps): 18 s on 4 vCPUs (AMD EPYC).", "r²SCAN relaxation (6 atoms, 960 k-points, 5 steps): 12 s on 16 vCPUs (AMD EPYC).", "r²SCAN single point with band energies (6 atoms, 480 k-points, bands at 357 k-points): 14 s on 16 vCPUs (Intel Xeon).", "r²SCAN single point with density of states (6 atoms, 162 k-points, 1,296-point k-mesh for the density of states): 10 s on 4 vCPUs (AMD EPYC).", "r²SCAN+SOC single point with density of states (6 atoms, 162 k-points, 1,296-point k-mesh for the density of states): 13 s on 16 vCPUs (AMD EPYC).", "Together these used 29 vCPU-minutes."]}}